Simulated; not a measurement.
{"property": "adsorption energy", "adsorbate": "APTES", "adsorbate_name": "(3-aminopropyl)triethoxysilane", "adsorbate_formula": "C9H23NO3Si", "surface": "bare Mo(110)", "series": ["Adsorption of APTES on the close-packed faces of bare metals, changing the metal", "Adsorption of APTES on the metals, nitrides and oxides that meet in selective deposition, changing the surface"], "definition": "The energy of the slab with one adsorbate, less those of the relaxed clean slab and the free adsorbate, so that a negative one means binding. It has no zero-point, thermal or spin–orbit term.", "method": "Plane-wave PAW DFT, with a dipole correction and Gaussian smearing of 0.2 eV, extrapolated to none. r²SCAN+rVV10 relaxed the slabs at a cutoff of 570 eV with a shifted 2×2 mesh, and their energies are single points with a shifted 3×3 mesh. rev-vdW-DF2 and vdW-DF2 each relaxed the lowest structure and its references again, with no search of its own (so a looser form may be lower in it) and with the slab scaled to its own lattice, at 510 eV (570 for vdW-DF2). The free adsorbate is in a box, at Γ with 0.01 eV of smearing, relaxed from a conformer that the learned potential OrbMol chose. The DFT code's cutoffs are the middle of a smooth edge, and its single points have its search for lower electronic states. The slab's runs have no spin.", "slab": "The slab was cut from the bulk crystal, with 4 atomic layers. The lowest 2 are held at the bulk's places. Its pattern was then repeated in a wider cell. Its cell has 88 Mo, and one adsorbate on one side, which is 0.65 per nm².", "search": "The learned potential PET-MAD with D3 and another learned potential proposed poses from 240 starts and 48 further moves. DFT took a few steps in 10 trials, and went on to relax 3. The search was for the whole molecule, and didn't look for its reactions, whose products may lie much lower. Starts were put in contact, so a barrier may lie between the gas and a structure here.", "known_errors": "Against 16 measured energies of NH₃ and small organic molecules on Cu, Ag, Au and Pt, r²SCAN+rVV10 failed our check. It missed them by 0.22 eV on average (31% of their mean), always binding too strongly, and changes between like cases by 0.22 eV (42%). The other methods' errors in the energies were 11% in rev-vdW-DF2, 34% in vdW-DF2 and 55% in RPBE (4 cases). None of those adsorbates had Si. Against the RPA on its own structures, on Cu, Ru, Mo and TiN, r²SCAN+rVV10 bound molecules more strongly by 0.42 eV on average (44%, in 38 cases), and atoms and radicals by 0.45 eV (12%, in 17). rev-vdW-DF2 did so by 21% and 13%. In 70 random cases, two searches that were at least as thorough as this one differed by over 0.05 eV in five (by up to 1.2 eV, or about 50%), and in a sixth only one of them found a minimum with the molecule whole. So a lower structure is missed in a few per cent or more. In 25 cases, 1.3 to 2 times the area moved the energy by 0.02 eV on average (1%), and 0.19 at most. On ten metallic faces two more held layers moved CO's and O's energies by 0.06 eV on average (2%), and by 0.13 at most.", "adsorption_energy_eV": {"r²SCAN+rVV10": -2.8, "rev-vdW-DF2": -2.43, "vdW-DF2": -1.58}, "agreement": "The 3 functionals agree on the sign. They span 1.22 eV, or 44% of r²SCAN+rVV10's value.", "log10_of_the_desorption_rate_per_s": {"about": "Only an estimate, which takes the binding energy for the barrier. Its prefactor of 1e16 per second is assumed, and could be off by two or three powers of ten. Each 0.1 eV of error in the energy is about another, and r²SCAN+rVV10 mostly binds too strongly, so the true rate is probably higher, and may lie outside the range. A reaction may come first.", "150 °C": {"r²SCAN+rVV10": -17, "range_over_the_functionals": [-17, -3]}, "300 °C": {"r²SCAN+rVV10": -9, "range_over_the_functionals": [-9, 2]}}, "in_r²SCAN+rVV10": {"geometry": {"about": "A bond here is a distance within 0.4 Å of the sum of two covalent radii, or 0.3 Å with H.", "binding": "2 of its O are each bonded to 1 Mo of the surface; its N is bonded to 1 Mo of the surface; 1 of its H is bonded to 1 Mo of the surface.", "bonds_to_the_surface": {"adsorbate O (which had bonds to 1 C and 1 Si) to surface Mo": {"ang": [2.24, 2.27], "bond_index_ICOBI": [0.25, 0.23]}, "adsorbate N (which had bonds to 1 C and 2 H) to surface Mo": {"ang": [2.3], "bond_index_ICOBI": [0.34]}, "adsorbate H (which had bonds to 1 C) to surface Mo": {"ang": [2.1], "bond_index_ICOBI": [0.07]}}, "height_of_its_lowest_O_over_the_outermost_Mo_ang": 2.33, "its_most_changed_bonds_free_and_adsorbed_ang": {"C–O": [[1.424, 1.468], [1.427, 1.459], [1.428, 1.416]], "Si–O": [[1.631, 1.672], [1.641, 1.678], [1.633, 1.661]], "C–H": [[1.096, 1.129], [1.094, 1.107], [1.097, 1.089], [1.1, 1.094]]}, "largest_move_in_the_slab_but_for_H_ang": {"Mo": 0.11}, "shortest_distance_to_its_periodic_images_ang": 4.88}, "parts_of_the_energy_eV": {"straining_the_slab": 0.2, "straining_the_adsorbate": 0.98, "between_its_periodic_images_without_the_slab": 0.0, "joining_the_two_in_those_shapes": -3.98}, "rVV10's_term_within_the_whole_eV": -1.16, "bader_charges_e": {"net_on_the_adsorbate's_atoms": -0.28, "at_its_closest_bonds_before_and_after": {"adsorbate N (which had bonds to 1 C and 2 H)": [-1.04, -1.13], "adsorbate O (which had bonds to 1 C and 1 Si)": [-1.42, -1.43], "adsorbate H (which had bonds to 1 C)": [-0.02, -0.04], "surface Mo": [-0.06, 0.19]}}, "dipole_of_the_free_adsorbate_debye": 0.58, "work_function_clean_and_covered_eV": [4.75, 2.97], "d_band_centre_of_the_clean_site_from_the_fermi_level_eV": {"Mo": -0.2}, "other_relaxed_structures": [{"binding": "Its N is bonded to 1 Mo of the surface; 2 of its O are each bonded to 1 Mo of the surface.", "closest_bonds": ["adsorbate N (which had bonds to 1 C and 2 H) to surface Mo, 2.29 Å", "adsorbate O (which had bonds to 1 C and 1 Si) to surface Mo, 2.31 Å"], "energy_from_the_same_zero_eV": -2.7}, {"binding": "Its N is bonded to 1 Mo of the surface.", "closest_bonds": ["adsorbate N (which had bonds to 1 C and 2 H) to surface Mo, 2.27 Å"], "energy_from_the_same_zero_eV": -2.31}], "structure": {"about": "In Å, from the slab's nearest atom, with z along the outward normal.", "cell_ang": [[12.963, 0.0, 0.0], [-6.1, 11.862, 0.0], [0.0, 0.0, 31.0]], "adsorbate": ["N 2.04 -2.31 2.33", "C 0.73 -2.60 2.97", "C 0.13 -1.41 3.70", "C -0.20 -0.19 2.82", "Si 1.11 1.14 2.77", "O 0.61 2.66 2.29", "C 0.41 3.81 3.17", "C -1.03 3.92 3.59", "O 1.44 1.36 4.38", "C 0.60 1.42 5.52", "C 1.33 0.86 6.72", "O 2.68 0.74 2.31", "C 3.88 1.02 3.10", "C 4.36 -0.22 3.82", "H 2.42 -1.43 2.66", "H 2.71 -3.03 2.57", "H 0.02 -2.97 2.21", "H 0.85 -3.43 3.67", "H -0.80 -1.77 4.16", "H 0.80 -1.12 4.53", "H -1.05 0.36 3.25", "H -0.68 -0.61 1.89", "H 1.10 3.72 4.01", "H 0.71 4.69 2.57", "H -1.35 3.04 4.16", "H -1.68 4.01 2.72", "H -1.17 4.81 4.21", "H -0.33 0.85 5.34", "H 0.31 2.46 5.70", "H 2.25 1.42 6.89", "H 1.59 -0.19 6.56", "H 0.71 0.93 7.61", "H 4.63 1.38 2.38", "H 3.66 1.83 3.79", "H 3.61 -0.57 4.53", "H 5.27 0.01 4.36", "H 4.60 -1.01 3.10"], "nearest_atoms_of_the_slab": ["Mo 0.00 0.00 0.00", "Mo 0.35 2.68 0.07", "Mo 2.65 0.51 0.05", "Mo 2.28 -2.19 0.04", "Mo -0.42 -2.75 -0.07", "Mo 5.34 1.05 -0.07", "Mo 0.75 5.39 -0.07", "Mo -2.71 -0.56 -0.06", "Mo -1.93 4.83 -0.05", "Mo 4.96 -1.67 -0.06", "Mo 1.89 -4.92 -0.07", "Mo -2.32 2.14 -0.06", "Mo -0.79 -5.44 -0.05", "Mo 4.57 -4.35 -0.05", "Mo 3.06 3.24 -0.10", "Mo 5.71 3.75 -0.04", "Mo -3.08 -3.27 -0.04"]}}, "as_the_other_functionals_relaxed_it": {"rev-vdW-DF2": {"lattice_longer_by_percent": 0.1, "binding": "Its N is bonded to 1 Mo of the surface; 2 of its O are each bonded to 1 Mo of the surface; 1 of its H is bonded to 1 Mo of the surface.", "bond_from_its_N_to_Mo_ang": 2.3}, "vdW-DF2": {"lattice_longer_by_percent": 2.7, "binding": "Its N is bonded to 1 Mo of the surface.", "bond_from_its_N_to_Mo_ang": 2.4}}, "orbital_levels_from_the_vacuum_eV": {"about": "An empty level within 1.2 eV of the vacuum is left out.", "r²SCAN+rVV10": {"free_adsorbate": {"highest_filled": -5.63}}}, "runs_below": "They are those on the slab with its adsorbate, and any that ran out of memory. The references' had like inputs, and are left out with their warnings. The first steps were stopped after six on purpose, which the DFT code can call a failure.", "run_times": ["relaxations with a learned potential, and not DFT (125 atoms): 54 s on one shared H100.", "search for poses with the learned potential PET-MAD-S 1.6.0 and D3 (125 atoms): 1,348 s on 16 vCPUs (AMD EPYC).", "run in the DFT code that needed more memory, 7 runs: 109 to 217 s each on 8 vCPUs (AMD EPYC, Intel Xeon).", "r²SCAN+rVV10 first steps from several poses in the DFT code, 3 runs (125 atoms): 497 to 941 s each on 16 vCPUs (AMD EPYC).", "r²SCAN+rVV10 relaxation, 3 runs (125 atoms): 441 to 1,174 s each on 16 vCPUs (AMD EPYC).", "r²SCAN+rVV10 single point, 3 runs (125 atoms): 492 to 1,025 s each on 16 vCPUs (AMD EPYC).", "rev-vdW-DF2 relaxation (125 atoms): 1,521 s on 8 vCPUs (AMD EPYC).", "rev-vdW-DF2 single point (125 atoms): 134 s on 16 vCPUs (AMD EPYC).", "vdW-DF2 relaxation (125 atoms): 1,082 s on 16 vCPUs (AMD EPYC).", "vdW-DF2 single point (125 atoms): 187 s on 16 vCPUs (AMD EPYC)."]}